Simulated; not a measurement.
{"formula": "CaZrSiO5", "space_group": "C2/c", "property": "elastic stiffness", "method": {"name": "r²SCAN, from the stresses under small strains with the atoms relaxed, at 0 K", "program": "dft", "known_error": "In our tests of r²SCAN on semiconductors and insulators without moments, the bulk modulus was typically 6% from the measured one (167 crystals), and the shear modulus 4%, mostly too high (57)."}, "notes": ["The remaining notes are on the crystal's structure and ground state.", "The gap in r²SCAN is typically 20 to 30% too narrow, by our tests."], "caution": "Some of these results are doubtful; see the notes after them.", "values": {"bulk_modulus_GPa": null, "shear_modulus_GPa": null, "young_modulus_GPa": null, "poisson_ratio": null, "elastically_stable": null, "elastic_constants_GPa": null, "density_g_per_cm3": 3.88}, "structure": {"cell": {"a": 6.745, "b": 8.947, "c": 7.383, "beta": 113.17}, "sites": [["Ca", "4e", 0, 0.3353, 0.25], ["Zr", "4a", 0, 0, 0], ["Si", "4e", 0, 0.6792, 0.25], ["O", "4e", 0, 0.0881, 0.25], ["O", "8f", 0.1081, 0.2147, 0.6318], ["O", "8f", 0.1734, 0.4343, 0.9072]], "relaxed_in": "r²SCAN", "starting_structure": "a calculated one from the Alexandria database"}, "ground_state": {"method": "r²SCAN", "program": "dft", "energy_above_hull_meV_per_atom": 21, "magnetic_order": "none"}, "notes_on_the_results": {"notes": ["A strain of about 1% moves atoms by up to 0.35 Å, and that cell ends about 2 meV per atom below the relaxed crystal. So the crystal is unstable, or only a small barrier keeps it from a lower structure, and there are no reliable elastic constants. Atoms of the site Ca move furthest, one of them roughly along c, under the strain ε₅ = −1.5%, ε₆ = +1.5% (x along a and y in the plane of a and b).", "A linear fit to the stresses all the same gives, in GPa, C₁₁ = 163, C₁₂ = 71.8, C₁₃ = 57.4, C₂₂ = 311, C₂₃ = 85.5, C₃₃ = 192, C₄₄ = 45.5, C₅₅ = 84.1, C₆₆ = −7.0, C₁₅ = 39.1, C₂₅ = 5.6, C₃₅ = −11.3, C₄₆ = −21.4 (atoms relaxed under strains of about 1%, x along a and y in the plane of a and b). By those the crystal would be mechanically unstable, but such a fit can't show that it is. These numbers may be far off, and don't count as results.", "That fit includes the lower structure's stress, so its numbers aren't this crystal's."]}, "run_times": {"this_property": ["r²SCAN relaxation in a fixed cell for the elastic constants, 8 runs (16 atoms, 100 k-points): from 11 s (5 steps) to 27 s (8 steps) on 16 vCPUs (AMD EPYC), summing to 2.5 min."]}}